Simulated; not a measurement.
{"formula": "Ba2Zr2O5", "space_group": "P4/mmm", "property": "orbital make-up of the electronic states", "method": {"name": "r²SCAN, with Löwdin's projections of the states", "program": "our DFT code", "known_error": "In our tests on 61 crystals, our DFT code and VASP agreed within 0.05 eV on a centre and 1 point on a share nine times in ten, but another choice of orbitals often changes a share by 10 to 60% of itself, and typically moves a centre by 0.1 eV, or by 0.3 for an early metal's d and 0.7 for a metal's p."}, "notes": ["Our DFT code projects the states on free atoms' orbitals, made orthogonal by Löwdin's method, and our own script averages over energy, so counts and shares are approximate.", "A shell's centre is the mean energy of the middle 80% of its filled states, over all its element's atoms, and its marks are the means around their 10% and 90% points. Its count includes its share of the bonds, so a formally empty shell has one too.", "What a shell has below the lowest energy that is counted, as in the 2s bands of N, O and F, is left out, so its count can be short.", "Energies are from the Fermi level, and states are counted down to −12 eV, or −17 for Ba 5p. A shell may have gaps between its marks, so its centre is a mean and needn't be a level. Weight in a distant band can pull a mark far out, and the centre too.", "Densities of states are of both spins, and are converged to about 5%, except beside narrow peaks and in dips. Those at the Fermi level are averaged over about 0.1 eV, so beside a steep edge they take in its tail.", "The rest of the states lies in shells that aren't named, such as most elements' outer s, or in no orbital, as between the atoms. Most metals' empty p shells aren't projected on, so their neighbours' counts and shares take in part of that weight.", "The empty d shell of Ba is projected on for the shares, and not for the counts.", "The d shell of Ba is wide enough to take in part of the neighbours' states, so its weight at the Fermi level can be too high.", "These states are calculated without spin–orbit coupling, which would split Ba 5p."], "caution": "The crystal's structure or ground state is in some doubt; see the notes after the results.", "structure": {"cell": {"a": 4.203, "c": 8.315}, "sites": [["Ba", "1a", 0, 0, 0], ["Ba", "1b", 0, 0, 0.5], ["Zr", "2h", 0.5, 0.5, 0.2527], ["O", "1c", 0.5, 0.5, 0], ["O", "4i", 0, 0.5, 0.2549]], "relaxed_in": "r²SCAN", "starting_structure": "a calculated one from the Alexandria database"}, "values": {"filled_shells": {"Ba 5p": {"electrons_per_atom": 5.9, "centre_eV": -14.09, "lower_mark_eV": -14.6, "upper_mark_eV": -13.1}, "Zr 4d": {"electrons_per_atom": 2.0, "centre_eV": -5.29, "lower_mark_eV": -7.1, "upper_mark_eV": -0.6}, "O 2p": {"electrons_per_atom": 5.0, "centre_eV": -5.41, "lower_mark_eV": -6.8, "upper_mark_eV": -4.3}}, "states_at_the_fermi_level_per_eV_per_atom": 0.056, "mean_states_per_eV_per_atom_in_ranges_from_the_fermi_level": {"−1.5 to 0 eV": 0.15, "−0.3 to 0 eV": 0.11, "0 to 0.3 eV": 0.14, "0 to 1.5 eV": 0.31}, "shares_at_the_fermi_level_percent": {"Zr 4d": 67, "Ba 5d": 15, "O 2p": 4, "the rest": 14}, "states_at_the_fermi_level_per_eV_per_atom_of_its_element": {"Ba 5d": 0.037, "Zr 4d": 0.17, "O 2p": 0.004}}, "ground_state": {"method": "r²SCAN", "program": "our DFT code", "energy_above_hull_meV_per_atom": 95, "magnetic_order": "none"}, "notes_on_the_results": {"notes": ["Within 1.5 eV of the Fermi level the density of states, per eV and atom and averaged over about 0.1 eV, is highest (0.61) at the upper end of that range. Within 1.5 eV of the Fermi level it is lowest (0.028) at the lower end of that range.", "The remaining notes are on the crystal's structure and ground state.", "The ground state's bands, in r²SCAN, touch or overlap only slightly, and that functional can close a real gap."]}, "run_times": {"this_property": ["Our DFT code, r²SCAN single point with density of states, 2 runs (9 atoms, 405 k-points, 2,048-point k-mesh for the density of states): 11 to 12 s each on 16 vCPUs (AMD EPYC).", "Of these, the runs added for the analysis of the shells (methods run: r²SCAN) used 2.9 vCPU-minutes.", "Of these, the runs added for the analysis of the Fermi level (methods run: r²SCAN) used 3.2 vCPU-minutes.", "A calculation may also rest on runs that weren't added for it."]}}